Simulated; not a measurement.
{"formula": "MgSc2S4", "space_group": "Pnma", "property": "orbital make-up of the electronic states", "method": {"name": "r²SCAN, with Löwdin's projections of the states", "program": "our DFT code", "known_error": "In our tests on 61 crystals, our DFT code and VASP agreed within 0.05 eV on a centre and 1 point on a share nine times in ten, but another choice of orbitals often changes a share by 10 to 60% of itself, and typically moves a centre by 0.1 eV, or by 0.3 for an early metal's d and 0.7 for a metal's p."}, "notes": ["Our DFT code projects the states on free atoms' orbitals, made orthogonal by Löwdin's method, and our own script averages over energy, so counts and shares are approximate.", "A shell's centre is the mean energy of the middle 80% of its filled states, over all its element's atoms, and its marks are the means around their 10% and 90% points. Its count includes its share of the bonds, so a formally empty shell has one too.", "Energies are from the valence-band top, and states are counted down to −17 eV. A shell may have gaps between its marks, so its centre is a mean and needn't be a level. Weight in a distant band can pull a mark far out, and the centre too.", "The shares of the highest filled and the lowest empty state are means over any states that are degenerate with them. Those within 0.3 eV can differ, since a flatter band nearby can outweigh that state.", "The rest of the states lies in shells that aren't named, such as most elements' outer s, or in no orbital, as between the atoms. Most metals' empty p shells aren't projected on, so their neighbours' counts and shares take in part of that weight.", "The d shell of Sc is wide enough to take in part of the neighbours' states, so its weight in the filled states can be too high.", "The remaining notes are on the crystal's structure and ground state.", "The gap in r²SCAN is typically 20 to 30% too narrow, by our tests."], "values": {"filled_shells": {"Sc 3d": {"electrons_per_atom": 1.5, "centre_eV": null, "lower_mark_eV": null, "upper_mark_eV": -1.1}, "S 3p": {"electrons_per_atom": 5.0, "centre_eV": -2.09, "lower_mark_eV": -3.7, "upper_mark_eV": -0.8}}, "shares_within_0.3_eV_of_the_valence_band_top_percent": {"S 3p": 94, "Sc 3d": 4, "the rest": 2}, "shares_within_0.3_eV_of_the_conduction_band_bottom_percent": {"Sc 3d": 87, "S 3p": 4, "the rest": 8}, "shares_of_the_highest_filled_state_percent": {"S 3p": 98, "Sc 3d": 1, "the rest": 1}, "shares_of_the_lowest_empty_state_percent": {"Sc 3d": 87, "S 3p": 4, "the rest": 9}}, "structure": {"cell": {"a": 12.757, "b": 7.43, "c": 6.304}, "sites": [["Mg", "4c", 0.0973, 0.25, 0.4222], ["Sc", "4a", 0, 0, 0], ["Sc", "4c", 0.2654, 0.25, 0.9966], ["S", "4c", 0.089, 0.25, 0.7976], ["S", "4c", 0.4249, 0.25, 0.2494], ["S", "8d", 0.1715, 0.5015, 0.2277]], "relaxed_in": "r²SCAN", "starting_structure": "a calculated one from the Alexandria database"}, "ground_state": {"method": "r²SCAN", "program": "our DFT code", "energy_above_hull_meV_per_atom": 65, "magnetic_order": "none"}, "notes_on_the_results": {"notes": ["Part of Sc 3d lies far down, among the s bands, which pull its lower mark down to −9.1 eV, and can pull its centre too, which comes out at −2.70 eV, so neither is given as a value.", "The remaining notes are on the crystal's structure and ground state.", "The crystal lies 65 meV per atom above another structure of this formula, a measured one (COD 1536490) in space group Fd-3m."]}, "run_times": {"this_property": ["Our DFT code, r²SCAN single point with density of states (28 atoms, 48 k-points, 360-point k-mesh for the density of states): 62 s on 16 vCPUs (Intel Xeon)."]}}